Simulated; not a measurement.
{"formula": "CaP7", "space_group": "P2_1/c", "property": "relaxed structure and formation energy", "method": {"name": "r²SCAN", "program": "dft", "known_error": "On compounds other than oxides and halides in our tests, it missed measured formation enthalpies by 0.06 eV per atom and volumes by 1.6% on average. Its competing phases and elements may have used any of our builds. Put on one zero, their energies agreed within 0.13 meV per atom in nine of ten, but about one magnetic run in fifty ended in another state."}, "notes": ["A learned potential took the relaxation's first steps, and DFT finished it. No distortion of lower symmetry was looked for, except any that an order of spins or orbitals brings, so the crystal may be unstable against one.", "The hull is built from a list of measured and predicted phases of these elements, in the same method. Most of those were relaxed by a learned potential and then loosely by DFT, which in a few left the potential's cell as it was.", "A label such as P1 counts that element's sites, in the structure's order.", "The formation energy is relative to fcc Ca and black P (measured enthalpies usually start from red P or else from white P, which lies higher).", "Our list of phases has no other structure of this formula, so none was compared.", "The gap in r²SCAN is typically 20 to 30% too narrow, by our tests."], "values": {"formation_energy_eV_per_atom": -0.395, "energy_above_hull_meV_per_atom": 0, "cohesive_energy_eV_per_atom": 3.62, "band_gap_eV": 1.19, "gap_is_direct": false, "least_direct_gap_eV": 1.46, "density_g_per_cm3": 2.59, "volume_Å3_per_atom": 20.57, "magnetic_order": "none", "dimensions_of_bonding": 3, "is_polar": false, "nearest_neighbours_Å": {"P–P": 2.18, "Ca–P": 3.0}, "neighbours": {"Ca": "9 P at 3.00 to 3.38 Å [1 more P at 3.68 Å]", "P1, P3, P4 and P6": "3 P at 2.18 to 2.23 Å and 1 Ca at 3.00 to 3.20 Å", "P2 and P5": "2 P at 2.18 to 2.20 Å (101 to 102° apart) and 2 Ca at 3.03 to 3.20 Å", "P7": "3 P (1 at 2.19, 1 at 2.21 and 1 at 2.22 Å) and 1 Ca at 3.38 Å"}, "lowest_mixture_of_other_formulas": [{"formula": "CaP3", "space_group": "P-1", "share_of_atoms": 0.5, "formation_energy_eV_per_atom": -0.753, "structure_is_from": "the Materials Project"}, {"formula": "P", "space_group": "P2/c", "share_of_atoms": 0.5, "formation_energy_eV_per_atom": -0.02, "lies_below_the_elements_reference": true}], "energy_above_that_mixture_meV_per_atom": -9}, "structure": {"cell": {"a": 10.416, "b": 5.698, "c": 13.187, "beta": 122.76}, "sites": [["Ca", "4e", 0.2411, 0.1054, 0.2769], ["P", "4e", 0.0002, 0.5395, 0.9173], ["P", "4e", 0.0437, 0.2014, 0.8636], ["P", "4e", 0.2153, 0.0514, 0.0404], ["P", "4e", 0.223, 0.702, 0.9715], ["P", "4e", 0.3613, 0.5886, 0.2754], ["P", "4e", 0.4193, 0.5608, 0.1388], ["P", "4e", 0.4252, 0.2146, 0.0666]], "relaxed_in": "r²SCAN", "before_relaxation": {"source": "a guess, made by putting other elements into another crystal's structure, and relaxing or resizing it with learned potentials", "space_group": "P2_1/c", "cell": {"a": 10.567, "b": 5.689, "c": 13.23, "beta": 123.79}, "sites": [["Ca", "4e", 0.2448, 0.1031, 0.2792], ["P", "4e", 0.0001, 0.5378, 0.9173], ["P", "4e", 0.0433, 0.2023, 0.8625], ["P", "4e", 0.2142, 0.0511, 0.041], ["P", "4e", 0.2206, 0.7014, 0.9713], ["P", "4e", 0.3632, 0.587, 0.2794], ["P", "4e", 0.4167, 0.5619, 0.1409], ["P", "4e", 0.4213, 0.2171, 0.0665]]}}, "notes_on_the_results": {"notes": ["Through its 9 P, Ca shares corners with 4 Ca.", "The relaxed crystal is itself among the listed phases, one built by analogy with a form of EuP₇.", "No moments survive from a start with parallel spins.", "The band gap is indirect, from a point near k = (0.07, 0, −0.47) to a point near k = (0.51, 0.35, −0.02). The least direct gap lies at a point near k = (0.51, 0.35, −0.02). Here k is in the reciprocal axes of the conventional cell."]}, "run_times": {"relaxation_and_ground_state": ["The learned potential PET-MAD, first guess at the structure, which DFT may not use (32 atoms): 19 s on 4 vCPUs (Intel Xeon).", "r²SCAN single point, 2 runs (32 atoms): 10 s (60 k-points) and 12 s (18 k-points, spin-polarised) on 16 vCPUs (AMD EPYC).", "r²SCAN relaxation (32 atoms, 18 k-points, 6 steps): 14 s on 16 vCPUs (AMD EPYC).", "r²SCAN single point with band energies, 3 runs (32 atoms, 18 k-points): from 17 s (bands at 42 k-points) to 20 s (bands at 55 k-points) on 16 vCPUs (AMD EPYC), summing to 56 s.", "Together these used 26 vCPU-minutes."]}}